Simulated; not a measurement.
{"formula": "MgCN2", "space_group": "P6_3/mmc", "property": "point defect", "of": {"defect": "interstitial Mg"}, "method": {"name": "r²SCAN supercell at one k-point, searched from several starting structures in PBEsol, corrected for its size, and set against HSE06's band edges", "program": "VASP 6.6.1, with our DFT code for the band edges and the permittivity, and pydefect 0.10.1 for the correction"}, "notes": ["Charges from +2 to −4 were calculated, in a supercell of 72 atoms whose images lie 9.8 Å apart. There, at one mean-value k-point, away from Γ, VASP relaxed 16 defect structures with PBEsol, and then, with r²SCAN, the best at each charge that the defect held. A relaxation stops, often at its first step in the second functional, once it is predicted to gain under 4 meV more in the first or 8 meV in the second, and that gain is counted. One that runs out of steps may have up to 50 meV left. The size correction (after Kumagai and Oba) uses a static permittivity of 6.0 to 12.1 by axis.", "The remaining notes are on the crystal's structure and ground state.", "The gap in r²SCAN is typically 20 to 30% too narrow, by our tests."], "caution": "Some of these results are doubtful; see the notes after them.", "values": {"host_band_gap_eV": 4.97, "stable_charges": null, "transition_levels": [{"charges": "+2/+1", "above_valence_band_eV": 2.06, "below_conduction_band_eV": 2.91}, {"charges": "+1/0", "above_valence_band_eV": null, "below_conduction_band_eV": null}], "formation_energy_with_fermi_level_at_valence_band_top_eV": {"+2": -0.71, "+1": 1.35, "0": null}, "formation_energy_with_fermi_level_in_mid_gap_eV": 3.83, "growth_for_these_energies": {"favours_the_defect": "most", "chemical_potentials_from_elements_at_0_K_eV": {"Mg": -0.8}, "in_equilibrium_with": ["elemental C", "solid Mg₃N₂ from the Materials Project"]}, "opposite_growth": {"chemical_potentials_from_elements_at_0_K_eV": {"Mg": -0.95}, "in_equilibrium_with": ["elemental C", "N₂ gas at 1000 K and 1 bar"], "adds_to_formation_energy_eV": 0.15}, "unpaired_electrons": {"+2": 0, "+1": 1, "0": 0}, "capture_of_a_carrier": {"charge_before": 2, "captures": "electron", "zero_phonon_line_eV": 2.91, "relaxation_energy_eV": 1.31, "mean_phonon_energy_meV": 71, "huang_rhys_factor": 18.4, "classical_barrier_to_nonradiative_capture_eV": 0.49, "emission_peak_if_radiative_eV": 1.6, "emission_width_at_300_K_eV": 0.77}}, "structure": {"cell": {"a": 3.263, "c": 9.421}, "sites": [["Mg", "2a", 0, 0, 0], ["C", "2c", "1/3", "2/3", 0.25], ["N", "4f", "1/3", "2/3", 0.1202]], "relaxed_in": "r²SCAN", "starting_structure": "a calculated one from the Alexandria database"}, "ground_state": {"method": "r²SCAN", "program": "our DFT code", "energy_above_hull_meV_per_atom": 0, "magnetic_order": "none"}, "notes_on_the_results": {"notes": ["Aligned by the mean electrostatic potential, HSE06's valence-band top lies 0.53 eV below r²SCAN's, and its conduction-band bottom 0.26 eV above r²SCAN's, whose gap is 4.18 eV with the supercell's settings. Unless it is said below, a deep level stays put while those edges move, so its depth changes by that edge's shift.", "At a charge of +2, it has 3 C at 2.08 Å and 6 N at 2.24 to 2.28 Å. At a charge of +1, with one unpaired electron and 54% of the atoms' spin on one C, it has 6 N at 2.04 to 2.33 Å and 3 C at 2.14 Å. At a charge of −1, with one unpaired electron and 72% of the atoms' spin on two C and two N, it has 6 N at 2.05 to 2.49 Å and 3 C at 2.29 Å. At a charge of −2, it has 4 N at 2.06 to 2.11 Å and 3 C at 2.20 to 2.45 Å, and 4 C atoms have moved 0.7 to 0.8 Å off their sites.", "At a charge of −4 it or the atoms near it can rearrange, but the best such structure that was found misses being stable by 0.34 eV where it comes nearest: it has 4 N at 2.05 to 2.13 Å and 3 C at 2.18 to 2.43 Å, and 4 C atoms have moved 0.8 to 0.9 Å off their sites.", "From its element at 0 K, whatever else that would form, it costs 0.80 eV less.", "At a charge of +2 the defect can capture an electron from the conduction-band bottom, which frees 2.91 eV. The atoms then move, by 1.9 amu^½ Å in mass-weighted distance, and give 1.31 eV to phonons, so the emission peaks at 1.60 eV. Of that relaxation, 0.41 eV is the correction for the cell's size, mostly for the ions' polarisation beyond it. The motion and its forces are only those within the cell. By the forces that set off that motion, the phonons' mean energy is 71 meV, and so the Huang–Rhys factor is 18. That makes the band 0.72 eV wide at half its height in the cold, and 0.77 eV at 300 K. The two states' parabolas cross 0.49 eV up, which is the classical barrier to capture without light. Any error in HSE06's gap passes into these energies. Stiff modes rule the phonons' mean energy, so the Huang–Rhys factor is a lower bound. The electron is taken from its band's edge, though by this method it first traps itself in this crystal, by 0.70 eV, which would lower the zero-phonon line by as much. In our tests in GaN, this method's emission peaks were 0.15 to 0.9 eV too low.", "At a charge of −1 or −2 the defect has more electrons than its kind usually holds. The extra electrons may be trapped on the host's atoms beside it, and no run shows whether they would be lower if trapped far away.", "The closed shell at a charge of 0 came out unstable beside a stable open one, from whose structure it wasn't started. So a lower form or spin of it may have been missed, and its energy and levels aren't settled. A charge more negative than 0 would be unusual for this defect, and isn't counted. Whether a charge more negative than 0 is stable isn't known, since that turns on an energy that this method can't give.", "These numbers aren't settled, and are only for information. The charges that came out stable are +2, +1, −1 and −2. With the Fermi level at the valence-band top, the formation energy came out at 6.02 eV at a charge of 0, 7.91 eV at −1, 11.72 eV at −2, 16.72 eV at −3 and 22.00 eV at −4. Counted from the valence-band top, the runs put the level (+1/−1) at 3.28 eV and the level (−1/−2) at 3.81 eV.", "N₂ is taken as no richer than at 1000 K and 1 bar, and all else is at 0 K. With the Fermi level less than 0.35 eV above the valence-band top its energy is below zero, so it would form until it had pushed the Fermi level back.", "Its structure at a charge of 0 isn't described here, and may differ by bonds that are broken or made. Only its likeliest places were calculated, so a lower one may have been missed. Only the nearest neighbours are listed, so longer bonds may be left out. HSE06 often makes so wide a gap too narrow, by a few tenths of an eV or, in the widest, by over 2 eV, so levels may lie further from one edge or both than is given, and one just inside the true gap may be missed. The edges' error also passes into the formation energies of charged states, and of those with a shallow or localised carrier.", "Another form of this crystal is 1 meV per atom lower, so this one may be unstable to a distortion that this supercell can't hold."], "on_the_method": {"known_error": "This sort of defect wasn't checked systematically, but donors' levels deeper than 0.1 eV were 0.4 eV from measured ones on average, and anion vacancies' 0.6 eV; formation energies were 0.5 eV off for Schottky and Frenkel pairs, nearly all in halides, and a like calculation of neutral oxygen vacancies was 0.8 eV off."}}, "run_times": {"this_property": ["Our DFT code, r²SCAN single point (8 atoms, 147 k-points): 5 s on 4 vCPUs (AMD EPYC).", "Our DFT code, HSE06 single point (8 atoms, 72 k-points): 5 s on 16 vCPUs (Intel Xeon).", "Our DFT code, r²SCAN single point with band energies (8 atoms, 243 k-points, bands at 4 k-points): 3 s on 4 vCPUs (AMD EPYC).", "Our DFT code, r²SCAN DFPT Γ-point phonons, permittivity and Born charges with their ground state (8 atoms, 147 k-points, further k-points of its own for the field's response): 25 s on 4 vCPUs (AMD EPYC).", "pydefect, finite-size charge corrections, 22 runs: 2 to 4 s each on 4 vCPUs (AMD EPYC), summing to 50 s.", "Its runs, timed or not, include those on the perfect crystal, and any on an element, but not those behind its hull of competing phases."]}}